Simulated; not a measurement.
{"formula": "CeTh2O6", "space_group": "P-3m1", "property": "refractive index and optical absorption", "method": {"name": "r²SCAN by independent particles, moved to HSE06's gap, without excitons, local fields, phonons or spin–orbit coupling", "program": "dft", "known_error": "In our tests on 54 crystals with direct gaps over 1.2 eV, it missed the refractive index measured below the gap by 3% on average, while Abbe numbers were about a quarter too high, and absorption near the edge was often only half the measured."}, "notes": ["r²SCAN misplaces the f levels of Ce, so the transitions from or to them are unreliable.", "The onsets share the error of HSE06's gap. In our three tests on gaps that end in an empty f level, HSE06 without spin–orbit coupling lay 0 to 1.1 eV above the measured optical gap.", "Coordinates of k are in the reciprocal axes of the conventional cell.", "The remaining notes are on the crystal's structure and ground state.", "The gap in r²SCAN is typically 20 to 30% too narrow, by our tests.", "With spin–orbit coupling a gap in r²SCAN is usually too narrow, so it needn't be nearer the real one than the gap without."], "caution": "Some of these results are doubtful; see the notes after them.", "values": {"refractive_index_at_long_wavelengths": 2.16, "electronic_permittivity": 4.68, "refractive_index_at_589_nm": 2.24, "refractive_index_at_589_nm_by_polarisation": {"across c": 2.24, "along c": 2.23}, "birefringence_at_long_wavelengths": 0.007, "birefringence_at_589_nm": 0.014, "abbe_number": 20, "onset_of_direct_absorption_at_1_per_μm_eV": 3.67, "onset_above_band_gap_eV": 0.13, "onset_of_direct_absorption_at_10_per_μm_eV": 3.78, "direct_absorption_at_589_nm_per_μm": 0, "efficiency_of_an_ideal_solar_cell_0.5_μm_thick_by_direct_absorption_percent": 0.7}, "structure": {"cell": {"a": 3.928, "c": 9.596}, "sites": [["Ce", "1a", 0, 0, 0], ["Th", "2d", "1/3", "2/3", 0.3297], ["O", "2c", 0, 0, 0.2446], ["O", "2d", "1/3", "2/3", 0.0793], ["O", "2d", "1/3", "2/3", 0.585]], "relaxed_in": "r²SCAN", "starting_structure": "a calculated one from the Alexandria database"}, "ground_state": {"method": "r²SCAN", "program": "dft", "energy_above_hull_meV_per_atom": 7, "magnetic_order": "none"}, "notes_on_the_results": {"notes": ["Every transition is moved up by 1.35 eV, which makes the least direct gap 3.61 eV, as in HSE06. The band gap in HSE06 is 3.54 eV, and without phonons nothing is absorbed between the two.", "The transition across r²SCAN's least direct gap, at a point near k = (0.27, 0.27, 0), is forbidden or nearly so: its Kane energy 2|p|²/m is under 0.01 eV. No transition at that point up to 3.0 eV higher has a mean Kane energy of 1 eV.", "Some polarisation reaches 1 per μm at 3.66 eV, and at 3.79 eV all of them do, a spread of 0.13 eV. By axis, it is first reached at 3.66 eV across c and 3.79 eV along c.", "Up to 11 eV, the mean ε₂, smoothed by 0.1 eV, has peaks of 4.2 at 4.1 eV and 5.4 at 9.2 eV.", "Spin–orbit coupling, which is left out, narrows the least direct gap by 0.15 eV, and may move the onsets by as much."]}, "run_times": {"this_property": ["HSE06 single point with band energies (9 atoms, 72 k-points, bands at 3 k-points): 43 s on 16 vCPUs (Intel Xeon).", "r²SCAN single point with independent-particle optics (9 atoms, 144 k-points, 100 bands, k·p interpolation between the k-points): 74 s on 4 vCPUs (Intel Xeon).", "r²SCAN single point with independent-particle optics (9 atoms, 144 k-points, 1 k-point for the optics, 50 empty bands): 18 s on 4 vCPUs (Intel Xeon).", "Together these used 18 vCPU-minutes."]}}